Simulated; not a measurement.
{"formula": "WO3", "space_group": "P-1", "property": "point defect", "of": {"defect": "S on O's site", "site": ["O", "2i", 0.2154, 0.0342, 1.0052]}, "method": {"name": "HSE06 supercell at one k-point, with the atoms held where r²SCAN left them after a search in PBEsol, and corrected for its size", "program": "VASP 6.6.1, with our DFT code for the band gap and the permittivities, and pydefect 0.10.1 for the correction", "known_error": "This sort of defect wasn't checked systematically, but donors' levels deeper than 0.1 eV were 0.3 eV from measured ones on average, and anion vacancies' 0.5 eV."}, "notes": ["No charge more positive than +4 was calculated, though it may reach one, so a level may be missing. An electron that might trap itself beside it wasn't sought. Only the nearest neighbours are listed, so longer bonds may be left out.", "In such a compound of W, HSE06's gap may be too wide as well as too narrow, and the levels' depths err with it.", "The remaining notes are on the crystal's structure and ground state.", "The gap in r²SCAN is typically 20 to 30% too narrow, by our tests."], "caution": "Some of these results are doubtful; see the notes after them.", "structure": {"cell": {"a": 7.361, "b": 7.525, "c": 7.734, "alpha": 89.02, "beta": 89.31, "gamma": 89.33}, "sites": [["W", "2i", 0.2429, 0.022, 0.284], ["W", "2i", 0.2488, 0.5244, 0.2167], ["W", "2i", 0.2514, 0.5292, 0.7192], ["W", "2i", 0.257, 0.0267, 0.7815], ["O", "2i", -0.0001, 0.9667, 0.2828], ["O", "2i", 0.0019, 0.4663, 0.7805], ["O", "2i", 0.2178, 0.5351, 0.4947], ["O", "2i", 0.2154, 0.0342, 1.0052], ["O", "2i", 0.2169, 0.2586, 0.276], ["O", "2i", 0.214, 0.7588, 0.7693], ["O", "2i", 0.2855, 0.7589, 0.2246], ["O", "2i", 0.2835, 0.2585, 0.731], ["O", "2i", 0.2823, 0.488, 0.9947], ["O", "2i", 0.2843, 0.9871, 0.5054], ["O", "2i", 0.4979, 0.4655, 0.282], ["O", "2i", 0.4996, 0.0331, 0.2153]], "relaxed_in": "r²SCAN", "starting_structure": "a measured one from the Crystallography Open Database"}, "values": {"host_band_gap_eV": 2.97, "stable_charges": [4, 2, 0], "further_charges_may_be_stable": true, "transition_levels": [{"charges": "+4/+2", "above_valence_band_eV": 2.35, "below_conduction_band_eV": 0.62}, {"charges": "+2/0", "above_valence_band_eV": 2.47, "below_conduction_band_eV": 0.5}]}, "ground_state": {"method": "r²SCAN", "program": "our DFT code", "energy_above_hull_meV_per_atom": 0, "magnetic_order": "none"}, "notes_on_the_results": {"notes": ["Charges from +4 to −2 were calculated, in a supercell of 64 atoms whose images lie 10.5 Å apart. There, at one mean-value k-point, away from Γ, VASP relaxed 23 defect structures with PBEsol, and then, with r²SCAN, the best at each charge that the defect held. A relaxation stops, often at its first step in the second functional, once it is predicted to gain under 4 meV more in the first or 8 meV in the second, and that gain is counted. One that runs out of steps may have up to 50 meV left. The size correction (after Kumagai and Oba) uses a static permittivity of 11 to 79 by axis. Of three sites it is on the one that is lowest at a charge of 0, by 0.01 and 0.22 eV in PBEsol. Its other charges were started only there, and on another site its levels may differ. Of the twelve sites that O has, only three were calculated.", "VASP then ran HSE06 on six of the defect's structures and on the perfect cell, with the atoms held. Those are the states that were stable in r²SCAN or might become so, and the hybrid hasn't tested any other charge. The valence-band top is the perfect cell's highest level, moved by r²SCAN's step from its k-point to the true top, and the gap of 3.0 eV is HSE06's by our DFT code. These values leave out spin–orbit coupling, which narrows the ground state's gap by 0.05 eV.", "As the Fermi level rises through the gap, the defect's charge goes from +4 to +2, then 0. (+4/+2) lies 2.35 eV above the valence-band top and 0.62 eV below the conduction-band bottom. It takes more than one electron at once (negative U), and there the charge +3 lies 0.28 eV higher. (+2/0) lies 2.47 eV above the valence-band top and 0.50 eV below the conduction-band bottom. It takes more than one electron at once (negative U), and there the charge +1 lies 0.39 eV higher. No negative state was found to be stable in the gap.", "Counting from the valence-band top, the study from r²SCAN's energies, in the same gap, has (+4/+2) at 2.20 eV; (+2/0) at 2.33 eV.", "At a charge of 0, it has 2 W at 2.16 to 2.51 Å, where O had 2 W at 1.76 to 2.17 Å, and lies 0.6 Å off the site. At a charge of +2, it has 1 O at 1.69 Å, where O had 1 W at 1.76 Å (of which 1 W is now 2.56 Å away), and lies 1.0 Å off the site, and one O atom has moved 0.7 Å towards the defect's site. At a charge of +4, it has 2 O at 1.60 to 1.67 Å, where O had 1 W at 1.76 Å (of which 1 W is now 3.48 Å away), and lies 1.8 Å off the site.", "At a charge of +3, HSE06 leaves a force of 0.9 eV/Å, net of any in the perfect cell, on an atom of a localised state that misses being stable by 0.28 eV, so that state might gain up to some tenths of an eV by relaxing.", "At a charge of +4 at least one starting structure didn't settle, or rearranged the whole cell, and is left out."]}, "run_times": {"this_property": ["Our DFT code, r²SCAN single point (32 atoms, 3×3×3 k-mesh): 17 s on 4 vCPUs (Intel Xeon 6975P-C).", "Our DFT code, HSE06 single point (32 atoms, 3×3×3 k-mesh): 2.1 min on 32 vCPUs (AMD EPYC).", "Our DFT code, r²SCAN single point with band energies (32 atoms, 48 k-points, bands at 4 k-points): 31 s on 16 vCPUs (Intel Xeon).", "Our DFT code, r²SCAN DFPT Γ-point phonons, permittivity and Born charges with their ground state (32 atoms, 36 k-points, further k-points of its own for the field's response): 4.0 min on 16 vCPUs (AMD EPYC).", "pydefect, finite-size charge corrections, 35 runs: 2 to 4 s each on 4 vCPUs, summing to 76 s.", "Its runs, timed or not, include those on the perfect crystal, and the semilocal search for the defect's structures."]}}